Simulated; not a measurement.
{"formula": "Ti4RhIr", "space_group": "C2/m", "property": "plasma frequency and Fermi velocity", "method": {"name": "r²SCAN", "program": "The DFT code and BoltzTraP2 26.3.1", "known_error": "In our tests on 28 metals, its plasma frequencies missed the measured ones by 13% in the median and were mostly too high, most of all in the magnets Fe and FeSn, at 1.7 and 2.6 times the measured."}, "notes": ["BoltzTraP2 interpolated the bands from 614 irreducible k-points. The sums over the Fermi surface are at 300 K, without spin–orbit coupling. The plasma frequency is Drude's, unscreened. All electrons are taken to have one mean free path λ, which isn't calculated. Correlations that make electrons heavier are left out."], "caution": "The crystal's structure or ground state is in some doubt; see the notes after the results.", "values": {"plasma_frequency_eV": 3.84, "rms_fermi_velocity_1e5_m_per_s": 4.64, "resistivity_times_mean_free_path_1e-16_ohm_m2": 15.6, "lowest_plasma_frequency_eV": 3.15, "highest_plasma_frequency_eV": 4.17, "resistivity_times_mean_free_path_along_best_axis_1e-16_ohm_m2": 13.3, "resistivity_times_mean_free_path_along_worst_axis_1e-16_ohm_m2": 22.4}, "structure": {"cell": {"a": 10.243, "b": 3.057, "c": 6.113, "beta": 107.31}, "sites": [["Ti", "4i", 0.3375, 0, 0.6687], ["Ti", "4i", 0.3389, 0, 0.1693], ["Rh", "2a", 0, 0, 0], ["Ir", "2c", 0, 0, 0.5]], "relaxed_in": "r²SCAN", "starting_structure": "a calculated one from the Alexandria database"}, "ground_state": {"method": "r²SCAN", "program": "dft", "energy_above_hull_meV_per_atom": 0, "magnetic_order": "none"}, "notes_on_the_results": {"notes": ["The plasma frequency is 4.17 eV along b, 4.11 at 2° from c and 3.15 at 2° from the normal to the bc plane, with a root mean square of 3.84. On their own k-mesh, these sums have 0.40 states per eV and atom at the Fermi level.", "The resistivity times λ is 13.3 × 10⁻¹⁶ Ω m² along b, 13.9 at 2° from c and 22.4 at 2° from the normal to the bc plane, with a harmonic mean of 15.6.", "The remaining notes are on the crystal's structure and ground state.", "Learned potentials relaxed some other structures of this formula and put them higher, and DFT didn't calculate them, so one may still be lower."]}, "run_times": {"this_property": ["r²SCAN single point with band energies, 3 runs (6 atoms, 540 k-points): from 10 s (bands at 262 k-points) to 11 s (bands at 614 k-points) on 16 vCPUs (AMD EPYC), summing to 31 s.", "BoltzTraP2, band interpolation and Boltzmann transport, 2 runs (6 atoms): 3 s (5 bands, 262 irreducible k-points) and 4 s (6 bands, 614 irreducible k-points) on 4 vCPUs (AMD EPYC).", "Together these used 8.7 vCPU-minutes."]}}